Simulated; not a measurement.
{"formula": "Cd2BiI", "space_group": "I-42d", "property": "band gap", "method": {"name": "HSE06, without phonons or spin–orbit coupling, but for the values that name the coupling", "program": "dft", "known_error": "In our tests on 56 compounds of Tl, Pb or Bi, HSE06 without spin–orbit coupling missed the measured gap by 0.5 eV on average, and was usually too wide."}, "notes": ["HSE06's band edges were sought on its k-mesh, at points where the ground state's bands lie at or near their edges, and where its own levels pointed to a narrower gap. So a place that symmetry doesn't fix is usually taken from those bands, and is only rough.", "The change that spin–orbit coupling makes to the gap is from HSE06 made self-consistent with it.", "The gap with the coupling is the one to compare with measurement.", "In our tests on 16 gaps under 4 eV, HSE06 with the coupling was 0.2 eV narrower than measured on average, and it can be 1 eV narrower in an ionic crystal.", "Coordinates of k are in the reciprocal axes of the conventional cell."], "caution": "Some of these results are doubtful; see the notes after them.", "structure": {"cell": {"a": 6.676, "c": 13.924}, "sites": [["Cd", "8d", 0.2139, 0.25, 0.125], ["Bi", "4a", 0, 0, 0], ["I", "4b", 0, 0, 0.5]], "relaxed_in": "r²SCAN+rVV10", "starting_structure": "a calculated one from the Alexandria database"}, "values": {"band_gap_eV": 0.55, "gap_type": "indirect, but nearly direct", "valence_top_at": "near k = (0.33, 0.33, 0)", "conduction_bottom_at": "Γ", "least_direct_gap_eV": 0.57, "least_direct_gap_at": "Γ", "band_gap_with_spin_orbit_eV": 0.13, "gap_type_with_spin_orbit": "direct, or nearly so", "least_direct_gap_with_spin_orbit_eV": 0.13}, "ground_state": {"method": "r²SCAN+rVV10", "program": "dft", "energy_above_hull_meV_per_atom": 102, "band_gap_eV": 0.28, "band_gap_with_spin_orbit_eV": 0.0, "magnetic_order": "none"}, "notes_on_the_results": {"notes": ["In so narrow a gap the coupling may have inverted the bands, which this calculation doesn't check.", "The remaining notes are on the crystal's structure and ground state.", "Spin–orbit coupling takes the ground state's density of states at the Fermi level from 0.00 to 0.08 per eV per atom."]}, "run_times": {"this_property": ["HSE06 single point with band energies, 6 runs (8 atoms): from 30 s (32 k-points, bands at 3 k-points) to 66 s (75 k-points, bands at 3 k-points) on 16 vCPUs (Intel Xeon), summing to 4.4 min.", "HSE06+SOC single point with band energies, 3 runs (8 atoms, 32 k-points): from 2.4 min (bands at 3 k-points) to 3.3 min (bands at 2 k-points) on 32 vCPUs (Intel Xeon), summing to 8.1 min.", "Together these used 5.5 vCPU-hours."]}}